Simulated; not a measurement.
{"formula": "AgBSe2", "space_group": "I-42d", "property": "orbital make-up of the electronic states", "method": {"name": "r²SCAN, with Löwdin's projections of the states", "program": "our DFT code", "known_error": "In our tests on 61 crystals, our DFT code and VASP agreed within 0.05 eV on a centre and 1 point on a share nine times in ten, but another choice of orbitals often changes a share by 10 to 60% of itself, and typically moves a centre by 0.1 eV, or by 0.3 for an early metal's d and 0.7 for a metal's p."}, "notes": ["Our DFT code projects the states on free atoms' orbitals, made orthogonal by Löwdin's method, and our own script averages over energy, so counts and shares are approximate.", "A shell's centre is the mean energy of the middle 80% of its filled states, over all its element's atoms, and its marks are the means around their 10% and 90% points. Its count includes its share of the bonds, so a formally empty shell has one too.", "Energies are from the valence-band top, and states are counted down to −12 eV, or −17 for B 2p and Se 4p. A shell may have gaps between its marks, so its centre is a mean and needn't be a level. Weight in a distant band can pull a mark far out, and the centre too.", "The shares of the highest filled and the lowest empty state are means over any states that are degenerate with them. Those within 0.3 eV can differ, since a flatter band nearby can outweigh that state.", "These states are calculated without spin–orbit coupling, which would split Se 4p.", "The remaining notes are on the crystal's structure and ground state.", "r²SCAN puts Cu's and Ag's filled d levels too high, so such a compound's gap is typically 0.6 to 1.1 eV too narrow, and can close."], "caution": "Some of these results are doubtful; see the notes after them.", "structure": {"cell": {"a": 5.79, "c": 9.119}, "sites": [["Ag", "4a", 0, 0, 0], ["B", "4b", 0, 0, 0.5], ["Se", "8d", 0.3302, 0.25, 0.125]], "relaxed_in": "r²SCAN", "starting_structure": "a calculated one from the Alexandria database"}, "values": {"filled_shells": {"Ag 4d": {"electrons_per_atom": 9.9, "centre_eV": -3.46, "lower_mark_eV": -4.6, "upper_mark_eV": -1.8}, "B 2p": {"electrons_per_atom": 2.3, "centre_eV": null, "lower_mark_eV": null, "upper_mark_eV": -2.2}, "Se 4p": {"electrons_per_atom": 4.3, "centre_eV": -3.5, "lower_mark_eV": -7.1, "upper_mark_eV": -0.6}}, "shares_within_0.3_eV_of_the_valence_band_top_percent": {"Se 4p": 72, "Ag 4d": 22, "B 2p": 2, "the rest": 4}, "shares_within_0.3_eV_of_the_conduction_band_bottom_percent": {"B 2p": 33, "Se 4p": 8, "Ag 4d": 1, "the rest": 58}, "shares_of_the_highest_filled_state_percent": {"Se 4p": 82, "Ag 4d": 16, "B 2p": 1, "the rest": 2}, "shares_of_the_lowest_empty_state_percent": {"the rest": 99}}, "ground_state": {"method": "r²SCAN", "program": "our DFT code", "energy_above_hull_meV_per_atom": 54, "magnetic_order": "none"}, "notes_on_the_results": {"notes": ["Part of B 2p lies far down, among the s bands, which pull its lower mark down to −13.8 eV, and can pull its centre too, which comes out at −6.33 eV, so neither is given as a value.", "The rest of the states lies in shells that aren't named, such as most elements' outer s, or in no orbital, as between the atoms. At the conduction-band bottom it is so large that the named shells are a poor description. Most metals' empty p shells aren't projected on, so their neighbours' counts and shares take in part of that weight."]}, "run_times": {"this_property": ["Our DFT code, r²SCAN single point with density of states (8 atoms, 6×6×6 k-mesh, 12×12×12 k-mesh for the density of states): 14 s on 16 vCPUs (AMD EPYC)."]}}